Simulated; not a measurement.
{"material": "amorphous SiO₂/largely crystalline HfO₂ with an oxide layer of 75% V and 25% Sc", "family": "dipole layers between amorphous silica and largely crystalline hafnia", "design": {"dopant": "V", "codopant": "Sc", "share": 25}, "added_cations_1e14_per_cm2": {"Sc": 1.81, "V": 5.44}, "method": "Learned potentials made this structure. NEP89 quenched the two films, and PET-MAD relaxed them, and then, with every mass set to 25 u, melted the middle of the stack at 5000 K, held it at 3200 K for 4.5 ps, cooled it to 1400 K in 9 ps and then to 100 K, and relaxed it. r²SCAN at 500 eV (PAW, Γ point, dipole correction) then relaxed it for up to 12 steps, towards 0.12 eV/Å. Atoms tagged 0 stayed where the potentials put them, and those tagged 2 moved as one body. The undoped stacks' and crystalline oxides' values were calculated beforehand in the DFT code, with the same PAW files. A threshold shift is the vacuum step of a blank, which is the same stack with a layer of HfO₂, less this stack's.", "check_against_measurements": "This method missed its check: for six elements, differences between mean shifts were 0.32 V off, where 0.25 was allowed and predicting no change gives 0.44. That supports a large change's direction, and not its size. The other quantities are unchecked. Measured with Sc alone, in other stacks: −0.05 V for a whole film of its oxide, with fixed charge taken out (Adachi et al., ECS Transactions 11(4), 157, 2007). No measured shift was compared for V.", "limits": "There is no silicon channel, gate metal or fixed charge, and the layer was put at the interface by hand. The potentials have no explicit long-range electrostatics. PET-MAD's energies favour large dipoles more than r²SCAN's do, so it probably exaggerates differences between layers. The slab's free faces can set its gap. The melt's height is fixed by an assumed volume for each oxide, which the added thickness mostly repeats.", "note": "This is one small glass. Its step scatters from glass to glass by 0.6 to 1.2 V, depending on the layer, so only the mean of many is a prediction. A state's shares are as the DFT code divides it among the atoms, and another division would give other shares.", "zero_of_the_shifts": "The blank only adds HfO₂ to HfO₂, which should shift nothing, yet its vacuum step lies 0.26 ± 0.05 V from that of the stack with no layer, for an unknown cause. So the zero of these shifts is unsure by about that much, and those from the blank were mostly more negative than the measured ones. This layer's mean shift is negative from the blank and positive from the stack with no layer, so the calculation doesn't show which way it moves a threshold.", "threshold_shift_of_all_cells_V": {"mean": -0.127, "standard_error": 0.072, "cells": 121, "mean_from_the_stack_with_no_layer": 0.141}, "r2SCAN": {"vacuum_step_hafnia_less_silica_eV": -0.462, "slab_gap_eV": 2.163, "highest_filled_state_shares": {"Si": 0.0, "O": 0.95, "Hf": 0.04, "V": 0.01, "Sc": 0.0}, "lowest_empty_state_shares": {"Si": 0.01, "O": 0.28, "Hf": 0.01, "V": 0.7, "Sc": 0.0}, "threshold_shift_V": -0.159, "largest_force_left_eV_per_angstrom": 0.377, "dopants": {"Sc": {"effective_coordination_number": 5.44, "oxygen_bond_angstrom": 2.089, "share_of_its_oxygens_on_Si": 0.33, "share_of_its_oxygens_on_Hf": 0.83}, "V": {"effective_coordination_number": 3.51, "oxygen_bond_angstrom": 1.704, "share_of_its_oxygens_on_Si": 0.2, "share_of_its_oxygens_on_Hf": 0.55}}, "Si_O_Si_bridges": 43, "oxygens_on_one_Si": 10, "O_O_bonds": 0}, "structure_from_the_learned_potentials": {"cell_angstrom": [10.5, 10.5, 30.0], "elements": "Si O O Si Si O O O O Si O O O Si O Si O Si O O O O Si O Si Si Si Si O O Si O O O Si Si Si Si O O O O Si O O O Si O O O O O O O O Si O O O O O O O O O Si O Si O Si O Si O O O Hf O O Hf O Hf Hf Hf O O Hf Hf O Hf O O O Hf O Hf O O O O O Hf Hf O O Hf O Hf O O O O O O Hf Hf O O Hf O O O O O Hf O Hf O O O Hf O Hf O O O Hf Hf O O Hf O O O O O O O O O O O V O Sc V O O O V O V O O O V O V O Sc O", "tags": "01111010111010101101110001110011001101001000010100111111110111100010000121221121212121122221121111212221221111211112212212112222221221121211212111111111111111111111111111", "positions_angstrom": [[6.169, 8.598, 8.665], [0.418, 1.137, 12.242], [9.779, 3.137, 9.956], [9.489, 0.434, 11.922], [9.324, 5.104, 13.783], [3.147, 6.063, 6.906], [3.188, 3.594, 19.024], [7.966, 6.501, 6.163], [5.407, 8.241, 10.046], [7.542, 6.686, 12.201], [4.937, 4.818, 13.676], [3.481, 0.656, 8.326], [1.761, 2.448, 16.929], [1.668, 5.991, 7.596], [6.321, 7.721, 12.528], [1.436, 3.488, 6.297], [5.53, 1.402, 13.347], [1.587, 2.187, 12.514], [7.749, 8.847, 8.857], [8.825, 1.229, 21.045], [5.04, 1.215, 10.336], [1.737, 7.051, 11.704], [9.06, 3.06, 6.643], [9.16, 4.525, 7.287], [2.323, 1.757, 8.514], [10.316, 4.095, 11.155], [5.287, 4.936, 12.118], [0.894, 6.901, 10.35], [2.502, 4.258, 5.284], [5.231, 5.897, 5.506], [8.857, 7.862, 9.572], [9.332, 4.14, 12.439], [0.892, 1.212, 9.035], [1.892, 6.64, 9.076], [5.032, 7.719, 11.516], [8.43, 3.353, 15.985], [6.396, 6.218, 6.65], [2.598, 7.669, 12.92], [6.425, 4.864, 7.587], [9.197, 1.808, 7.676], [8.719, 6.561, 13.299], [5.918, 7.503, 7.506], [6.14, 3.351, 7.01], [2.119, 2.193, 6.961], [5.834, 2.175, 8.08], [2.995, 2.788, 9.602], [3.899, 4.96, 5.933], [3.811, 8.503, 12.216], [10.445, 3.09, 5.702], [4.702, 3.563, 6.261], [3.112, 6.635, 14.045], [3.086, 1.694, 11.993], [0.016, 5.559, 10.548], [1.248, 3.551, 11.738], [6.874, 5.212, 11.976], [4.012, 2.369, 10.813], [4.847, 3.603, 11.35], [9.231, 0.635, 10.298], [7.493, 2.953, 6.128], [4.527, 6.172, 11.391], [8.103, 7.191, 10.801], [10.387, 8.194, 10.105], [3.806, 8.977, 19.156], [9.209, 6.753, 8.494], [0.376, 6.528, 6.676], [5.028, 0.92, 8.744], [10.364, 7.892, 15.55], [9.854, 1.72, 9.158], [5.696, 10.062, 8.244], [9.309, 6.097, 7.046], [1.32, 4.409, 7.657], [4.064, 5.545, 14.854], [7.183, 10.269, 22.898], [7.033, 1.258, 19.307], [1.929, 2.534, 24.664], [5.433, 3.905, 23.189], [1.874, 6.428, 20.715], [0.1, 4.163, 19.153], [3.685, 6.489, 24.291], [9.304, 6.07, 17.432], [1.933, 3.904, 23.191], [8.819, 10.415, 19.548], [8.932, 9.156, 23.191], [1.769, 1.239, 20.492], [5.436, 5.344, 24.715], [0.191, 1.061, 16.951], [3.764, 7.464, 20.588], [7.181, 7.744, 22.707], [0.185, 6.49, 24.291], [0.18, 7.742, 22.707], [8.933, 7.785, 24.664], [5.467, 8.925, 21.059], [5.304, 5.624, 17.818], [5.435, 0.094, 24.714], [2.107, 10.147, 19.311], [0.132, 9.504, 19.476], [5.799, 3.433, 20.819], [8.785, 3.763, 20.904], [1.93, 7.784, 24.666], [0.292, 5.174, 14.386], [1.932, 9.154, 23.193], [7.185, 6.49, 24.29], [3.678, 7.742, 22.708], [8.258, 1.216, 12.712], [0.183, 1.241, 24.289], [0.183, 10.268, 22.901], [0.025, 2.544, 20.547], [7.214, 9.046, 19.214], [7.337, 8.106, 16.554], [1.821, 3.732, 21.075], [0.179, 2.492, 22.705], [3.906, 1.092, 18.892], [1.626, 10.331, 17.42], [1.905, 5.084, 19.247], [7.138, 7.469, 20.554], [8.933, 0.094, 24.715], [3.676, 2.492, 22.705], [8.647, 4.829, 19.127], [0.185, 5.02, 22.902], [1.934, 0.093, 24.715], [2.013, 8.912, 21.06], [5.43, 2.535, 24.66], [5.269, 3.745, 17.482], [3.742, 2.494, 17.404], [1.936, 5.342, 24.716], [3.683, 1.241, 24.289], [8.93, 2.535, 24.66], [3.683, 5.019, 22.901], [5.431, 7.785, 24.663], [8.933, 3.906, 23.189], [8.281, 4.555, 14.901], [7.184, 1.242, 24.288], [3.682, 10.268, 22.901], [8.88, 8.903, 21.117], [4.988, 6.26, 15.964], [5.432, 9.156, 23.19], [5.469, 10.193, 19.386], [7.178, 2.494, 22.704], [5.404, 0.996, 21.123], [0.182, 7.796, 20.586], [8.934, 5.344, 24.715], [3.432, 10.318, 14.133], [7.184, 5.021, 22.899], [1.316, 5.385, 17.024], [8.802, 10.409, 17.283], [9.55, 9.482, 12.706], [7.375, 2.23, 15.308], [10.11, 1.503, 18.818], [4.284, 1.636, 15.649], [7.202, 10.142, 14.752], [3.234, 4.355, 15.555], [0.0, 9.054, 14.256], [5.43, 6.45, 20.877], [1.309, 3.863, 15.513], [7.082, 1.149, 14.009], [2.034, 2.314, 14.066], [3.671, 6.212, 18.807], [9.923, 2.716, 15.837], [6.758, 2.028, 20.881], [0.773, 7.303, 18.516], [3.786, 1.334, 14.089], [0.075, 10.497, 15.024], [9.072, 6.514, 20.284], [5.863, 10.237, 17.309], [7.297, 9.685, 16.583], [1.56, 8.718, 13.628], [0.231, 6.73, 17.019], [8.1, 3.703, 17.503], [3.429, 2.374, 20.623], [6.962, 6.035, 18.88]]}, "structure_after_r2SCAN": {"cell_angstrom": [10.5, 10.5, 30.0], "elements": "Si O O Si Si O O O O Si O O O Si O Si O Si O O O O Si O Si Si Si Si O O Si O O O Si Si Si Si O O O O Si O O O Si O O O O O O O O Si O O O O O O O O O Si O Si O Si O Si O O O Hf O O Hf O Hf Hf Hf O O Hf Hf O Hf O O O Hf O Hf O O O O O Hf Hf O O Hf O Hf O O O O O O Hf Hf O O Hf O O O O O Hf O Hf O O O Hf O Hf O O O Hf Hf O O Hf O O O O O O O O O O O V O Sc V O O O V O V O O O V O V O Sc O", "tags": "01111010111010101101110001110011001101001000010100111111110111100010000121221121212121122221121111212221221111211112212212112222221221121211212111111111111111111111111111", "positions_angstrom": [[6.169, 8.598, 8.665], [0.26, 1.218, 12.174], [9.761, 3.148, 9.923], [9.319, 0.538, 11.842], [9.166, 5.25, 13.636], [3.147, 6.063, 6.906], [2.893, 4.105, 18.764], [7.966, 6.501, 6.163], [5.311, 8.253, 9.991], [7.386, 6.745, 12.12], [4.755, 5.032, 13.749], [3.481, 0.656, 8.326], [1.472, 2.675, 16.788], [1.668, 5.991, 7.596], [6.209, 7.822, 12.438], [1.436, 3.488, 6.297], [5.31, 1.377, 13.243], [1.474, 2.217, 12.464], [7.749, 8.847, 8.857], [8.43, 1.638, 20.757], [5.014, 1.27, 10.334], [1.672, 7.094, 11.691], [9.06, 3.06, 6.643], [9.16, 4.525, 7.287], [2.323, 1.757, 8.514], [10.25, 4.14, 11.109], [5.103, 5.018, 12.186], [0.864, 6.924, 10.33], [2.502, 4.258, 5.284], [5.231, 5.897, 5.506], [8.821, 7.841, 9.57], [9.203, 4.232, 12.332], [0.892, 1.212, 9.035], [1.892, 6.64, 9.076], [4.897, 7.781, 11.469], [8.167, 3.556, 15.771], [6.396, 6.218, 6.65], [2.462, 7.824, 12.891], [6.425, 4.864, 7.587], [9.197, 1.808, 7.676], [8.614, 6.712, 13.148], [5.918, 7.503, 7.506], [6.14, 3.351, 7.01], [2.119, 2.193, 6.961], [5.834, 2.175, 8.08], [2.982, 2.807, 9.586], [3.899, 4.96, 5.933], [3.703, 8.608, 12.172], [10.445, 3.09, 5.702], [4.702, 3.563, 6.261], [2.901, 6.822, 14.071], [2.942, 1.645, 11.936], [-0.013, 5.585, 10.489], [1.172, 3.606, 11.72], [6.69, 5.271, 12.016], [3.943, 2.375, 10.842], [4.649, 3.638, 11.496], [9.143, 0.651, 10.214], [7.493, 2.953, 6.128], [4.376, 6.236, 11.393], [7.958, 7.097, 10.678], [10.33, 8.202, 10.115], [3.393, 9.428, 18.893], [9.209, 6.753, 8.494], [0.376, 6.528, 6.676], [5.028, 0.92, 8.744], [10.112, 8.084, 15.307], [9.854, 1.72, 9.158], [5.696, 10.062, 8.244], [9.309, 6.097, 7.046], [1.32, 4.409, 7.657], [3.863, 5.768, 14.908], [6.779, 10.682, 22.594], [6.656, 1.641, 19.002], [1.525, 2.946, 24.36], [5.03, 4.318, 22.885], [1.44, 6.843, 20.542], [-0.286, 4.507, 18.901], [3.281, 6.901, 23.988], [8.981, 6.299, 17.091], [1.529, 4.316, 22.887], [8.475, 10.813, 19.271], [8.528, 9.568, 22.887], [1.408, 1.672, 20.244], [5.032, 5.756, 24.411], [-0.12, 1.295, 16.702], [3.29, 7.91, 20.271], [6.778, 8.156, 22.403], [-0.219, 6.903, 23.988], [-0.224, 8.155, 22.403], [8.529, 8.198, 24.361], [5.141, 9.304, 20.72], [4.874, 5.973, 17.979], [5.031, 0.506, 24.41], [1.71, 10.582, 19.053], [-0.242, 9.845, 19.207], [5.394, 3.832, 20.522], [8.353, 4.134, 20.604], [1.526, 8.196, 24.363], [0.13, 5.363, 14.227], [1.528, 9.567, 22.889], [6.781, 6.903, 23.987], [3.274, 8.155, 22.404], [8.081, 1.318, 12.582], [-0.221, 1.654, 23.985], [-0.221, 10.681, 22.597], [-0.345, 2.921, 20.266], [6.881, 9.426, 18.775], [7.028, 8.248, 16.343], [1.439, 4.148, 20.783], [-0.225, 2.904, 22.401], [3.559, 1.532, 18.646], [1.276, 10.545, 17.148], [1.488, 5.49, 19.05], [6.793, 7.871, 20.202], [8.529, 0.506, 24.411], [3.272, 2.904, 22.402], [8.281, 5.16, 18.828], [-0.219, 5.432, 22.598], [1.53, 0.505, 24.411], [1.626, 9.334, 20.763], [5.026, 2.948, 24.356], [5.092, 4.123, 17.484], [3.501, 3.002, 17.146], [1.532, 5.755, 24.412], [3.28, 1.654, 23.986], [8.526, 2.948, 24.357], [3.279, 5.431, 22.597], [5.027, 8.197, 24.359], [8.529, 4.318, 22.885], [8.06, 4.774, 14.715], [6.78, 1.654, 23.984], [3.278, 10.68, 22.597], [8.432, 9.304, 20.796], [4.658, 6.524, 16.066], [5.028, 9.568, 22.886], [5.064, 10.604, 19.074], [6.775, 2.907, 22.4], [5.069, 1.392, 20.858], [-0.219, 8.155, 20.309], [8.53, 5.756, 24.411], [3.295, 10.372, 14.344], [6.78, 5.433, 22.595], [1.017, 5.614, 16.814], [8.498, 10.691, 17.07], [9.353, 9.552, 12.539], [7.126, 2.439, 15.1], [9.826, 1.812, 18.567], [4.182, 1.927, 15.561], [7.054, 10.326, 14.725], [3.031, 4.523, 15.568], [-0.18, 9.242, 14.059], [5.002, 6.833, 20.234], [1.069, 4.038, 15.369], [6.895, 1.24, 13.893], [1.909, 2.378, 14.01], [3.075, 6.733, 18.556], [9.669, 2.933, 15.569], [6.393, 2.436, 20.574], [0.366, 7.542, 18.289], [3.644, 1.373, 14.089], [-0.18, 10.698, 14.796], [8.701, 6.885, 20.032], [5.403, 10.398, 17.022], [6.96, 9.79, 16.645], [1.405, 8.933, 13.458], [-0.071, 6.947, 16.761], [7.86, 3.887, 17.294], [3.07, 2.812, 20.33], [6.726, 6.457, 18.567]]}, "run_times": ["melt and quench of 2 cells with the learned potential PET-MAD, 64 runs (170 atoms): 3,135 to 6,532 s each on 4 vCPUs (AMD EPYC).", "r²SCAN relaxation, 127 runs (170 atoms): 95 to 1,466 s each on 16 vCPUs (AMD EPYC, Intel Xeon).", "HSE06 single point, 4 runs (170 atoms): 606 to 835 s each on 16 vCPUs (AMD EPYC)."]}